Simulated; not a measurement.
{"formula": "Ti4FeRh3", "space_group": "P4/mmm", "property": "Bader charges", "method": {"name": "r²SCAN, with Bader's analysis of the density", "program": "our DFT code", "known_error": "In our tests on over 100 crystals, our DFT code's and VASP's mean charges of an element differed by 0.01 e in the median, and by about 0.3 e at most, in perchlorates, where our DFT code's match a calculation with all the electrons."}, "notes": ["Sites are numbered by element in the order of the structure's list, and are given only where an element's atoms differ by 0.05 e or more.", "A Bader charge is not an oxidation state: in a salt it's usually smaller, and in an alloy it also counts how the atoms share the space.", "Our own script averages the atoms' charges, and gives any maximum of the density on a bond between two like atoms of a non-metal or metalloid to those atoms.", "Electrons between the atoms, as in an electride, count as an atom's unless the density has a maximum there.", "The remaining notes are on the crystal's structure and ground state.", "r²SCAN puts the magnetic metals Cr, Fe and Co too low in energy beside many of their compounds, so one that has been made can seem unstable, most of all where that element is among its competing phases.", "r²SCAN can give a metal moments that are too large, or that the real one lacks, and can choose the wrong order."], "structure": {"cell": {"a": 2.977, "c": 12.961}, "sites": [["Ti", "2g", 0, 0, 0.1134], ["Ti", "2g", 0, 0, 0.3703], ["Fe", "1c", 0.5, 0.5, 0], ["Rh", "1d", 0.5, 0.5, 0.5], ["Rh", "2h", 0.5, 0.5, 0.2415]], "relaxed_in": "r²SCAN", "starting_structure": "a calculated one from the Alexandria database"}, "values": {"mean_charges_e": {"Ti": 1.38, "Fe": -1.21, "Rh": -1.44}, "charges_of_unlike_sites_e": {"Ti1": 1.32, "Ti2": 1.45}, "mean_basin_volumes_Å3": {"Ti": 9.7, "Fe": 16.2, "Rh": 20.0}}, "ground_state": {"method": "r²SCAN", "program": "our DFT code", "energy_above_hull_meV_per_atom": 19, "magnetic_order": "ferrimagnetic"}, "run_times": {"this_property": ["Our DFT code, r²SCAN single point with Bader charges (8 atoms, 784 k-points, spin-polarised): 2.9 min on 4 vCPUs (AMD EPYC)."]}}